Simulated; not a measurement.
{"step": "N2H4* → 2 NH2*", "covered_by": "hfac*, 3 in the cell, or 1.6 a nm²", "abbreviations": {"hfac": "hexafluoroacetylacetonate, C5HO2F6"}, "face": "Ir(211)", "about": "Part of a network of reactions for the thermal atomic layer deposition of Ir on itself. The slab was cut from the crystal at rev-vdW-DF2's lattice (a = 3.859 Å), and is 8.5 Å thick, with its lowest 50% of atoms held. It has (111) terraces three atoms wide, between (100) steps. In rev-vdW-DF2's tests of this slab with Cl, CO and an adatom, a finer k-mesh than the energies' moved an energy of adsorption by up to 0.008 eV (0.4%), a wider cell (where the site was the same) by 0.009 eV (0.5%), and more held layers by 0.02 eV (1.2%), where the percentages are of those energies' mean size.", "method": "Plane-wave PAW DFT in our DFT code. rev-vdW-DF2 made the structures and vibrations, from starts that learned potentials proposed, and r²SCAN+rVV10, optB88-vdW and RPBE are single points on those structures. optB88-vdW is close kin to rev-vdW-DF2, so their agreement shows little. RPBE has no dispersion, so it binds large fragments too weakly, to the slab and to each other. A star marks what is adsorbed. Energies are electronic, with no zero-point energy unless they say so. PET-MAD ran with D3 dispersion. The slab is Ir120, with its lowest 60 atoms held, in a cell of 1.82 nm² by 27.5 Å, with a dipole correction. Its k-mesh is 2×2 shifted for structures and 2×2 shifted for energies, which are extrapolated from a Gaussian smearing of 0.2 eV. Each energy had a search for lower electronic states. rev-vdW-DF2's also tested for a magnet, and the other methods have spin only where it found one. In a bond or a structure the slab's atoms are marked (s) and the layer's (l), and z is from the slab's highest atom under the layer alone. Atoms count as bonded within 1.22 times the sum of their covalent radii plus 0.1 Å, and hollows of different stacking aren't told apart. Wavenumbers are with the slab held still, so by the reduced mass the stretch of a bond to one of its atoms is too low, by up to about half where that atom is much the lighter. The layer is held still too, so the stretch of a heavy atom's bond to one of its light atoms can be several times too low. The layer's copies are spectators, and whatever the equation names is added to them. Every structure has that same count, which stay whole on the slab but are arranged anew, and its energy is taken against the layer alone, as its own search arranged it, which needn't be the lowest way. What is added can squeeze the spectators into the rest of a small cell, which can cost more than on a wide face at this coverage. Only a metal atom that is added, bare or in a complex, may bond to spectators, and not if one of its ligands is their like. Any other bond to one counts as another species, and so as another step. Whether such a layer would form, or last at a process's temperature, isn't tested here. Each reactant and product is at its lowest found, in a cell of its own with the whole layer.", "the_layer_alone_in_rev-vdW-DF2": {"copies_by_their_bonds": {"C to 1 Ir (×2); O to 1 Ir (×2)": 2, "C to 1 Ir (×2); O to 1 Ir": 1}}, "search": "The learned potential PET-MAD began 18 scans and 40 guesses with the bonds half made, tried tops in 64 further arrangements of the spectators, and refined the lowest. DFT tried 3 of its lowest paths, and a lower one may exist. Moves between sites, of the spectators too, are taken to be faster than the step.", "known_errors": ["Against 15 barriers of small molecules on Ru, Rh, Ir and NiAl, derived from measurements (three are those of functionals that match molecular beams, one of them RPBE), the mean absolute error was 0.41 eV (46% of the mean size) in rev-vdW-DF2, 0.50 (55%) in r²SCAN+rVV10, 0.35 (39%) in optB88-vdW and 0.16 (18%) in RPBE. On average rev-vdW-DF2 put the 7 from the gas 0.56 eV (77%) too low, the 5 splittings on the surface 0.29 eV (31%) too low and the 3 recombinations 0.28 eV (22%) too high. In rev-vdW-DF2, 29 differences between them of over 0.2 eV (0.87 on average) were 58% off, and 86% had the right sign. So rev-vdW-DF2 missed our pass mark (0.2 eV and 25%, with differences under 50% off and 85% right in sign). RPBE met it. Trends between faces are barely tested. No measured case had a halogen, a precursor or a large ligand, or was on Mo or a silicide.", "That check is of clean faces. Among spectators only two values were checked, water's binding among O on Ru and CO's barrier to burning among O on Rh (with 0.44 of a layer, against the measured 0.5), and the mean absolute error was 0.18 eV (20% of the mean size) in rev-vdW-DF2, 0.33 (37%) in r²SCAN+rVV10, 0.18 (21%) in optB88-vdW and 0.27 (30%) in RPBE. These are too few for a pass.", "A lower arrangement may exist. A fragment that is no step's reactant has seldom had such a start.", "Of 161 random states and tops on covered faces, a search twice as long from another seed found one lower by over 0.1 eV for 29 (18%), by 1.12 eV at most, and only a higher one for 25. It found one for 1 of the 2 that had none.", "In 14 random cases with no spin in the narrower cells, VASP's r²SCAN+rVV10 gave the saddles' heights over their two ends within 0.008 eV of this program's on average (1.0% of their mean size), and 0.04 eV at worst."], "outcome": "The top is a saddle that was converged on DFT's forces, with a negative curvature along its mode. DFT relaxations from its two sides gave the structures before and after it. Those could stop at 0.05 eV/Å, so either may be a shelf and no true minimum.", "top_above_the_reactants_eV": {"covered": {"rev-vdW-DF2": 0.28, "r²SCAN+rVV10": 0.37, "optB88-vdW": 0.24, "RPBE": 0.27, "range": "0.13 eV, 45% of their mean size (0.13 eV without RPBE)"}, "clean": {"rev-vdW-DF2": 0.19, "r²SCAN+rVV10": 0.28, "optB88-vdW": 0.16, "RPBE": 0.14}}, "top_above_the_free_molecule_eV": {"covered": {"rev-vdW-DF2": -2.5, "r²SCAN+rVV10": -2.66, "optB88-vdW": -2.45, "RPBE": -1.66, "range": "1.00 eV, 43% of their mean size (0.21 eV without RPBE)", "signs": "agree"}, "clean": {"rev-vdW-DF2": -1.89, "r²SCAN+rVV10": -2.06, "optB88-vdW": -1.86, "RPBE": -1.09}}, "top_above_the_products_eV": {"covered": {"rev-vdW-DF2": 2.16, "r²SCAN+rVV10": 2.36, "optB88-vdW": 2.19, "RPBE": 2.12, "range": "0.24 eV, 11% of their mean size (0.20 eV without RPBE)"}, "clean": {"rev-vdW-DF2": 2.61, "r²SCAN+rVV10": 2.84, "optB88-vdW": 2.6, "RPBE": 2.59}}, "reaction_energy_eV": {"covered": {"rev-vdW-DF2": -1.88, "r²SCAN+rVV10": -1.98, "optB88-vdW": -1.95, "RPBE": -1.85, "range": "0.13 eV, 7% of their mean size (0.10 eV without RPBE)", "signs": "agree"}, "clean": {"rev-vdW-DF2": -2.42, "r²SCAN+rVV10": -2.56, "optB88-vdW": -2.44, "RPBE": -2.45}}, "rise_of_the_top_from_the_clean_face_eV": {"rev-vdW-DF2": -0.61, "r²SCAN+rVV10": -0.6, "optB88-vdW": -0.59, "RPBE": -0.57, "range": "0.04 eV, 7% of their mean size (0.02 eV without RPBE)", "signs": "agree"}, "rates": {"about": "By transition-state theory, at kT/h over the highest in free energy of the top and the two sides, with no tunnelling, diffusion or count of equivalent paths. Where two fragments meet, a constant is per site, and is to be multiplied by both coverages. The adsorbate's atoms vibrate harmonically on a rigid slab, with imaginary modes and those under 50 cm⁻¹ raised to that, which understates the entropy of what is loosely bound. They leave out the layer's own vibrations and the entropy of its arrangements.", "°C": [200, 300, 400], "forward": {"rev-vdW-DF2_zero_point_change_to_the_top_eV": -0.12, "rev-vdW-DF2_prefactor_over_the_top_at_300_°C_per_s": "1.2e+13", "log10_rate_constant_per_s": {"rev-vdW-DF2": [11.3, 11.7, 11.9], "r²SCAN+rVV10": [10.3, 10.8, 11.2], "optB88-vdW": [11.7, 12.0, 12.2], "RPBE": [11.3, 11.7, 12.0], "range": [1.4, 1.2, 1.0], "range_without_RPBE": [1.4, 1.2, 1.0]}}, "backward": {"rev-vdW-DF2_zero_point_change_to_the_top_eV": -0.03, "rev-vdW-DF2_prefactor_over_the_top_at_300_°C_per_s": "1.2e+13", "log10_rate_constant_per_s": {"rev-vdW-DF2": [-9.6, -5.6, -2.8], "r²SCAN+rVV10": [-11.7, -7.4, -4.3], "optB88-vdW": [-9.9, -5.9, -3.0], "RPBE": [-9.2, -5.3, -2.5], "range": [2.5, 2.1, 1.8], "range_without_RPBE": [2.1, 1.8, 1.5]}}, "from_the_gas": {"about": "Of an ideal gas that is trapped at every collision, and then either leaves or takes this step, on 15 sites a nm². It assumes a free way to where the path begins, which may be a ready hole in the layer, so the real chance may be orders of magnitude lower.", "collisions_per_site_and_s_at_10_Pa": [14000.0, 13000.0, 12000.0], "log10_chance_per_collision_if_the_way_in_is_free": {"rev-vdW-DF2": [0.0, 0.0, 0.0], "r²SCAN+rVV10": [0.0, 0.0, 0.0], "optB88-vdW": [0.0, 0.0, 0.0], "RPBE": [0.0, 0.0, 0.0], "range": [0.0, 0.0, 0.0], "range_without_RPBE": [0.0, 0.0, 0.0]}}}, "in_rev-vdW-DF2": {"apart": {"N2H4*": "N to 1 Ir (×2)", "NH2*": "N to 2 Ir"}, "along_the_path": {"before": {"eV_against_the_top_on_the_structures_mesh": -0.29, "parting_N1–N4_Å": 1.48, "bonded": "N to 1 Ir (×2)"}, "top": {"eV_against_the_top_on_the_structures_mesh": 0.0, "parting_N1–N4_Å": 1.87, "bonded": "N to 1 Ir (×2)"}, "after": {"eV_against_the_top_on_the_structures_mesh": -0.97, "parting_N1–N4_Å": 3.02, "bonded": "N to 1 Ir (×2)"}}, "at_the_top": {"bonds_to_the_slab_Å": {"N1–Ir(s)": [2.01], "N4–Ir(s)": [2.01]}, "own_bonds_Å": {"N1–H2": 1.03, "N1–H3": 1.03, "N4–H5": 1.03, "N4–H6": 1.03}, "bader_charge_e": 0.11, "bader_charges_e": {"N1": -0.76, "H2": 0.4, "H3": 0.41, "N4": -0.76, "H5": 0.4, "H6": 0.41}, "work_function_eV": {"the_layer_alone": 5.92, "with_it": 5.3}, "wavenumbers_cm-1": "369i 72 115 228 475 481 583 643 832 878 898 955 1461 1490 3307 3313 3412 3416", "to_the_nearest_spectators_Å": ["H3–F(l) 2.26", "N4–O(l) 3.43", "H6–F(l) 3.62"], "structure_Å": "N1 0.00 0.00 1.93; H2 -0.85 -0.31 2.42; H3 0.82 -0.16 2.53; N4 -0.20 1.86 1.93; H5 -1.00 2.06 2.56; H6 0.68 2.15 2.38; Ir(s) 0.14 -0.42 -0.03; Ir(s) -0.40 2.26 -0.03; F(l) 2.84 -0.62 3.44; O(l) -1.17 5.15 1.99; F(l) 3.22 4.37 3.68"}}, "notes": ["Some of the clean face's values are from a cell of another width."], "doubts": ["The barrier to getting through the layer from the gas has no estimate here, and may be what limits this step."], "run_times": ["a search for a fragment's layers with the learned potential PET-MAD (218 atoms): 7,757 s on 16 vCPUs (AMD EPYC).", "anneals by molecular dynamics, and relaxations with a learned potential, and not DFT (162 atoms): 133 s on one shared H100.", "relaxations with a learned potential, and not DFT (162 atoms): 2 s on one shared H100.", "rev-vdW-DF2 relaxation of a slab in our DFT code, 4 runs (162 atoms): 438 to 728 s each on 16 vCPUs (AMD EPYC).", "rev-vdW-DF2 single point on a slab in our DFT code, with a search for lower electronic states, 4 runs (162 to 168 atoms): 148 to 1,115 s each on 16 vCPUs (AMD EPYC, Intel Xeon).", "a search for a fragment's poses with the learned potential PET-MAD (126 atoms): 364 s on 16 vCPUs (AMD EPYC).", "a search for a step's saddles with the learned potential PET-MAD, 2 runs (126 to 168 atoms): 2,446 to 3,409 s each on 16 vCPUs (Intel Xeon).", "a search for a fragment's poses among spectators with the learned potential PET-MAD (168 atoms): 864 s on 16 vCPUs (Intel Xeon).", "rev-vdW-DF2 search for a saddle and its ends in our DFT code, with the learned potential PET-MAD choosing the steps (168 atoms): 10,216 s on 16 vCPUs (Intel Xeon).", "r²SCAN+rVV10 single point on a slab in our DFT code, with a search for lower electronic states, 2 runs (162 to 168 atoms): 282 to 319 s each on 16 vCPUs (AMD EPYC).", "optB88-vdW single point on a slab in our DFT code, with a search for lower electronic states, 2 runs (162 to 168 atoms): 113 to 135 s each on 16 vCPUs (AMD EPYC).", "RPBE single point on a slab in our DFT code, with a search for lower electronic states, 2 runs (162 to 168 atoms): 95 to 130 s each on 16 vCPUs (AMD EPYC).", "rev-vdW-DF2 force constants of an adsorbate by finite differences in our DFT code (168 atoms): 1,645 s on 16 vCPUs (AMD EPYC)."]}